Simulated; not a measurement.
{"material": "amorphous SiO₂/largely crystalline HfO₂ with an oxide layer of Hg, at 3.6×10¹⁴ cations/cm²", "family": "thinner and thicker dipole layers between amorphous silica and largely crystalline hafnia", "design": {"dopant": "Hg", "codopant": null, "share": 50, "cations": 4}, "added_cations_1e14_per_cm2": {"Hg": 3.63}, "method": "Learned potentials made this structure. NEP89 quenched the two films, and PET-MAD relaxed them, and then, with every mass set to 25 u, melted the middle of the stack at 5000 K, held it at 3200 K for 4.5 ps, cooled it to 1400 K in 9 ps and then to 100 K, and relaxed it. r²SCAN at 500 eV (PAW, Γ point, dipole correction) then relaxed it for up to 12 steps, towards 0.12 eV/Å. Atoms tagged 0 stayed where the potentials put them, and those tagged 2 moved as one body. The undoped stacks' and crystalline oxides' values were calculated beforehand in the DFT code, with the same PAW files. A threshold shift is the vacuum step of a blank, which is the same stack with a layer of HfO₂, less this stack's. The blank's layer has as many cations as this one. What HSE06 adds to the blank is taken from a blank with eight. No cell was tested for whether bonds still join the silica to the hafnia.", "check_against_measurements": "At this dose the method failed its check. With La, Al and Y, mean shifts from the blank were 0.165 V off, where predicting no shift gives 0.166, though the three came out in the measured order. From the stack with no layer, which wasn't the check's zero, they were 0.05 V off. The measured values were interpolated or scaled from other doses, and the other elements and quantities are unchecked at this one. No measured shift was compared for Hg.", "limits": "There is no silicon channel, gate metal or fixed charge, and the layer was put at the interface by hand. The potentials have no explicit long-range electrostatics. PET-MAD's energies favour large dipoles more than r²SCAN's do, so it probably exaggerates differences between layers. The slab's free faces can set its gap. The melt's height is fixed by an assumed volume for each oxide, which the added thickness mostly repeats.", "note": "This is one small glass. Its step scatters from glass to glass by 0.6 to 1.2 V, depending on the layer, so only the mean of many is a prediction. A state's shares are as the DFT code divides it among the atoms, and another division would give other shares.", "zero_of_the_shifts": "The blank only adds HfO₂ to HfO₂, which should shift nothing, yet its vacuum step lies 0.21 ± 0.05 V from that of the stack with no layer, for an unknown cause. So the zero of these shifts is unsure by about that much, and those from the blank were mostly more negative than the measured ones.", "threshold_shift_of_all_cells_V": {"mean": -0.625, "standard_error": 0.087, "cells": 96, "mean_from_the_stack_with_no_layer": -0.365}, "r2SCAN": {"vacuum_step_hafnia_less_silica_eV": -0.267, "slab_gap_eV": 2.153, "highest_filled_state_shares": {"Si": 0.0, "O": 0.88, "Hf": 0.03, "Hg": 0.09}, "lowest_empty_state_shares": {"Si": 0.02, "O": 0.34, "Hf": 0.0, "Hg": 0.64}, "threshold_shift_V": -1.672, "largest_force_left_eV_per_angstrom": 2.993, "dopants": {"Hg": {"effective_coordination_number": 2.17, "oxygen_bond_angstrom": 2.184, "share_of_its_oxygens_on_Si": 0.75, "share_of_its_oxygens_on_Hf": 0.38}}, "Si_O_Si_bridges": 41, "oxygens_on_one_Si": 14, "O_O_bonds": 1}, "structure_from_the_learned_potentials": {"cell_angstrom": [10.5, 10.5, 28.0], "elements": "Si O O Si O O O O O O O O O O Si O O O O Si O Si O Si O O O Si O O Si O Si Si O O O O O Si O O Si Si Si Si Si O O O O O O Si Si O O O Si Si Si Si O O O O O O Si Si O O O O O Hf O O Hf Hf O O O Hf Hf O Hf O Hf O O Hf O O O O O O O O O O Hf Hf O Hf O Hf Hf Hf O O Hf O O O O O O O O Hf O O O O O O Hf O O Hf O Hf Hf O Hf O Hf Hf Hf O O O Hg O O O Hg Hg Hg O", "tags": "01100000110010110111111101010010011001101110101111100110110000110000011012222112121222122211122222122121112111112111221112112121122211112221212211111111", "positions_angstrom": [[5.218, 5.362, 8.06], [2.441, 8.328, 12.247], [8.273, 3.737, 9.476], [4.324, 3.213, 6.171], [1.137, 1.319, 5.987], [6.629, 0.207, 6.189], [0.399, 10.289, 8.141], [4.559, 6.758, 7.501], [0.194, 4.76, 9.661], [1.437, 1.525, 13.864], [2.836, 3.386, 5.529], [2.194, 7.564, 6.717], [0.954, 8.514, 10.036], [7.838, 1.337, 8.307], [1.102, 3.432, 9.273], [8.3, 6.388, 9.603], [4.456, 1.588, 6.3], [8.86, 9.002, 9.562], [7.182, 7.977, 11.33], [10.422, 1.226, 14.495], [4.864, 5.268, 9.664], [4.976, 9.327, 9.246], [5.13, 9.646, 10.82], [7.952, 1.17, 12.378], [0.028, 6.51, 5.569], [9.238, 1.326, 13.341], [10.154, 7.907, 7.722], [7.681, 7.893, 9.802], [5.563, 3.87, 5.295], [4.366, 4.037, 7.594], [3.612, 4.916, 13.692], [4.326, 9.26, 6.348], [7.028, 4.199, 5.997], [9.162, 5.082, 9.158], [7.152, 10.276, 12.513], [3.38, 8.829, 8.713], [7.637, 2.713, 6.205], [6.296, 8.305, 8.955], [6.791, 2.268, 12.755], [1.472, 2.885, 6.266], [0.392, 6.656, 11.816], [5.319, 8.452, 13.103], [6.198, 9.094, 11.959], [0.607, 7.782, 6.399], [1.603, 7.491, 11.15], [0.201, 0.11, 6.52], [4.922, 7.736, 14.492], [2.637, 6.447, 10.395], [10.336, 10.343, 15.253], [0.261, 7.501, 15.651], [8.248, 2.584, 17.315], [1.792, 2.91, 7.857], [9.182, 0.542, 6.208], [3.451, 5.058, 10.549], [8.744, 2.157, 9.464], [9.522, 5.233, 7.618], [8.39, 1.411, 10.841], [2.474, 3.781, 10.119], [10.381, 8.952, 8.954], [7.81, 1.194, 6.705], [5.103, 0.162, 6.741], [3.623, 8.076, 7.288], [10.401, 2.263, 9.416], [4.014, 3.484, 14.429], [5.194, 0.178, 8.349], [0.514, 9.245, 5.684], [6.644, 5.122, 7.292], [0.252, 3.848, 5.792], [9.777, 5.136, 6.031], [6.893, 3.029, 18.115], [3.924, 4.779, 12.074], [8.309, 4.967, 5.309], [1.457, 4.344, 16.868], [5.256, 8.498, 20.88], [5.257, 5.779, 20.696], [1.759, 7.034, 22.278], [1.758, 5.78, 20.696], [6.096, 5.313, 16.676], [8.95, 6.259, 18.611], [5.254, 1.778, 22.269], [5.245, 10.148, 17.08], [3.504, 0.485, 22.634], [8.078, 5.776, 13.892], [7.005, 9.616, 21.166], [0.006, 4.371, 21.183], [1.753, 3.253, 20.887], [3.476, 8.824, 17.134], [7.002, 2.926, 22.703], [8.752, 1.778, 22.272], [8.755, 3.257, 20.891], [7.036, 9.851, 19.137], [2.142, 3.064, 15.31], [6.976, 1.831, 19.234], [7.005, 8.18, 22.7], [1.749, 0.53, 20.682], [8.76, 5.784, 20.702], [8.752, 0.531, 20.683], [1.758, 8.5, 20.879], [10.425, 2.654, 15.368], [0.003, 2.925, 22.705], [5.254, 0.527, 20.682], [2.357, 1.722, 16.667], [3.505, 4.368, 21.176], [1.812, 0.813, 18.468], [2.064, 4.923, 14.115], [5.388, 5.845, 18.477], [3.507, 8.182, 22.698], [1.751, 5.734, 18.407], [7.556, 6.195, 15.738], [10.111, 3.511, 17.231], [8.448, 10.079, 17.052], [3.368, 1.916, 19.054], [5.256, 7.032, 22.278], [6.283, 7.816, 15.426], [3.57, 4.973, 19.009], [3.462, 9.875, 19.008], [7.002, 0.484, 22.639], [3.509, 5.737, 22.651], [3.731, 8.586, 15.137], [5.488, 2.678, 17.463], [8.447, 7.613, 16.902], [3.506, 9.617, 21.162], [2.636, 7.048, 17.374], [10.392, 4.637, 19.018], [7.006, 5.737, 22.656], [10.359, 9.95, 18.988], [8.756, 8.503, 20.888], [0.016, 1.915, 18.394], [8.739, 0.756, 18.607], [5.256, 3.252, 20.884], [0.014, 5.738, 22.659], [1.752, 1.778, 22.27], [5.009, 7.694, 17.894], [5.032, 1.001, 18.626], [6.772, 8.755, 17.525], [4.54, 6.173, 14.192], [0.007, 9.618, 21.164], [0.001, 0.484, 22.639], [8.758, 7.035, 22.284], [10.287, 8.945, 16.839], [7.005, 4.371, 21.181], [0.135, 7.226, 18.437], [3.503, 2.926, 22.7], [0.01, 8.181, 22.698], [7.407, 4.071, 13.273], [7.011, 4.433, 18.984], [8.911, 5.122, 16.9], [7.104, 7.06, 18.886], [4.528, 1.479, 13.122], [2.508, 10.206, 13.084], [0.397, 6.951, 13.791], [1.666, 9.715, 17.138]]}, "structure_after_r2SCAN": {"cell_angstrom": [10.5, 10.5, 28.0], "elements": "Si O O Si O O O O O O O O O O Si O O O O Si O Si O Si O O O Si O O Si O Si Si O O O O O Si O O Si Si Si Si Si O O O O O O Si Si O O O Si Si Si Si O O O O O O Si Si O O O O O Hf O O Hf Hf O O O Hf Hf O Hf O Hf O O Hf O O O O O O O O O O Hf Hf O Hf O Hf Hf Hf O O Hf O O O O O O O O Hf O O O O O O Hf O O Hf O Hf Hf O Hf O Hf Hf Hf O O O Hg O O O Hg Hg Hg O", "tags": "01100000110010110111111101010010011001101110101111100110110000110000011012222112121222122211122222122121112111112111221112112121122211112221212211111111", "positions_angstrom": [[5.218, 5.362, 8.06], [2.238, 8.17, 12.194], [8.25, 3.772, 9.468], [4.324, 3.213, 6.171], [1.137, 1.319, 5.987], [6.629, 0.207, 6.189], [0.399, 10.289, 8.141], [4.559, 6.758, 7.501], [0.19, 4.756, 9.648], [1.112, 1.922, 14.392], [2.836, 3.386, 5.529], [2.194, 7.564, 6.717], [0.987, 8.496, 9.987], [7.838, 1.337, 8.307], [1.068, 3.412, 9.265], [8.287, 6.417, 9.651], [4.456, 1.588, 6.3], [8.881, 9.008, 9.601], [7.164, 8.12, 11.399], [9.991, 1.71, 14.578], [4.832, 5.23, 9.685], [4.976, 9.33, 9.234], [5.112, 9.732, 10.785], [7.695, 1.431, 12.34], [0.028, 6.51, 5.569], [8.93, 1.855, 13.31], [10.154, 7.907, 7.722], [7.678, 7.932, 9.865], [5.563, 3.87, 5.295], [4.366, 4.037, 7.594], [3.206, 5.127, 13.699], [4.326, 9.26, 6.348], [7.028, 4.199, 5.997], [9.154, 5.11, 9.164], [7.006, 10.474, 12.575], [3.38, 8.829, 8.713], [7.637, 2.713, 6.205], [6.295, 8.303, 8.997], [6.466, 2.524, 12.504], [1.472, 2.885, 6.266], [0.274, 6.564, 11.694], [5.134, 8.628, 13.052], [6.142, 9.236, 11.975], [0.607, 7.782, 6.399], [1.511, 7.362, 11.048], [0.201, 0.11, 6.52], [4.423, 8.034, 14.408], [2.553, 6.372, 10.282], [9.568, 10.854, 15.335], [-0.6, 7.877, 15.346], [7.541, 3.044, 17.307], [1.792, 2.91, 7.857], [9.182, 0.542, 6.208], [3.392, 5.008, 10.524], [8.699, 2.188, 9.456], [9.522, 5.233, 7.618], [8.25, 1.465, 10.819], [2.446, 3.7, 10.142], [10.381, 8.952, 8.954], [7.81, 1.194, 6.705], [5.103, 0.162, 6.741], [3.623, 8.076, 7.288], [10.362, 2.255, 9.43], [3.631, 3.823, 14.617], [5.194, 0.178, 8.349], [0.514, 9.245, 5.684], [6.644, 5.122, 7.292], [0.252, 3.848, 5.792], [9.777, 5.136, 6.031], [6.138, 3.503, 18.026], [3.715, 4.802, 12.134], [8.309, 4.967, 5.309], [0.863, 4.702, 16.907], [4.49, 9.003, 20.789], [4.491, 6.284, 20.605], [0.993, 7.539, 22.186], [0.992, 6.285, 20.605], [5.426, 5.708, 16.648], [8.268, 6.734, 18.537], [4.488, 2.283, 22.178], [4.551, 10.554, 16.96], [2.738, 0.99, 22.543], [7.356, 6.08, 13.828], [6.239, 10.121, 21.075], [-0.76, 4.876, 21.092], [0.987, 3.758, 20.796], [2.758, 9.229, 16.901], [6.236, 3.43, 22.612], [7.986, 2.283, 22.181], [7.989, 3.762, 20.8], [6.148, 10.38, 19.012], [1.714, 3.455, 15.35], [6.195, 2.305, 19.158], [6.238, 8.685, 22.609], [0.983, 1.035, 20.592], [7.993, 6.29, 20.611], [7.986, 1.036, 20.592], [0.991, 9.005, 20.788], [9.859, 3.092, 15.508], [-0.763, 3.43, 22.614], [4.488, 1.032, 20.591], [2.149, 2.118, 17.106], [2.739, 4.873, 21.085], [0.847, 0.919, 18.492], [1.588, 5.068, 14.019], [4.645, 6.325, 18.411], [2.741, 8.687, 22.607], [1.05, 6.229, 18.31], [6.898, 6.512, 15.664], [9.454, 3.974, 17.216], [7.708, 10.476, 17.049], [2.404, 2.562, 18.438], [4.49, 7.537, 22.188], [5.691, 8.151, 15.448], [2.848, 5.472, 18.929], [2.702, 10.391, 18.879], [6.236, 0.989, 22.548], [2.743, 6.242, 22.56], [3.23, 8.89, 14.996], [4.793, 3.024, 17.312], [7.788, 8.014, 16.841], [2.74, 10.122, 21.071], [1.883, 7.493, 17.158], [9.684, 5.144, 18.964], [6.24, 6.242, 22.565], [9.645, 10.398, 18.89], [7.99, 9.008, 20.797], [-0.717, 2.318, 18.324], [7.949, 1.265, 18.522], [4.49, 3.757, 20.793], [-0.752, 6.243, 22.568], [0.986, 2.283, 22.179], [4.248, 8.156, 17.813], [4.358, 1.346, 18.427], [6.069, 9.122, 17.454], [3.999, 6.489, 14.115], [-0.759, 10.124, 21.073], [-0.765, 0.988, 22.548], [7.992, 7.54, 22.193], [9.472, 9.339, 16.672], [6.239, 4.876, 21.09], [-0.57, 7.712, 18.3], [2.737, 3.431, 22.609], [-0.756, 8.686, 22.607], [7.002, 4.354, 13.008], [6.222, 4.882, 18.92], [8.249, 5.548, 16.852], [6.387, 7.539, 18.8], [3.902, 2.084, 12.519], [2.968, 10.056, 12.141], [-0.012, 7.363, 13.594], [0.911, 10.107, 16.984]]}, "run_times": ["melt and quench of 2 cells with the learned potential PET-MAD, 64 runs (152 atoms): 1,968 to 5,319 s each on 4 vCPUs (AMD EPYC, Intel Xeon).", "r²SCAN relaxation, 122 runs (152 atoms): 125 to 1,780 s each on 16 vCPUs (AMD EPYC, Intel Xeon).", "HSE06 single point, 4 runs (152 atoms): 335 to 426 s each on 16 vCPUs (AMD EPYC)."]}